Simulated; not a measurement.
{"formula": "NdB4", "space_group": "P4/mbm", "property": "an error bar on a formation energy", "method": {"name": "BEEF-vdW's ensemble, starting from the crystal as relaxed in r²SCAN", "program": "VASP 6.6.1", "settings": {"compare": "elements"}, "run_in": "BEEF-vdW", "as_run": ["Energies in BEEF-vdW, by VASP. Each spread is one standard deviation over its ensemble of functionals, with the structures and densities held.", "The crystal was relaxed again in BEEF-vdW, and its volume stayed as it was."], "by_quantity": ["formation energy: BEEF-vdW, with its ensemble's spread"], "in_general": "The crystal, its elements and competing phases are relaxed in BEEF-vdW, which has an ensemble of variants (Wellendorff et al., 2012). All variants are GGAs with the same dispersion, so their spread misses shared errors. Of our 124 nonmagnetic compounds, 65% had a measured enthalpy within one spread. BEEF-vdW's formation enthalpies averaged 0.18 eV per atom too shallow for insulators, 0.12 for carbides, nitrides and borides, and about right for intermetallics. VASP gives the energies, their parts, forces and stresses, and ASE makes the ensemble's members from the parts. Our own scripts step the structures to their minima, take differences between phases, and work out the members' spread and shares.", "caveats": ["Our PAW files hold the 4f electrons of Nd in the core, as those of a trivalent ion, so its 4f moments and levels are left out unless a method treats that shell by name."]}, "notes": ["Energies in BEEF-vdW, by VASP. Each spread is one standard deviation over its ensemble of functionals, with the structures and densities held.", "It wasn't set against any competing phase."], "structure": {"cell": {"a": 7.239, "c": 4.12}, "sites": [["Nd", "4g", 0.1824, 0.6824, 0], ["B", "4e", 0, 0, 0.2051], ["B", "4h", 0.4117, 0.9117, 0.5], ["B", "8j", 0.0388, 0.1737, 0.5]], "relaxed_in": "r²SCAN", "starting_structure": "a measured one from the Crystallography Open Database"}, "values": {"formation_energy_in_BEEF-vdW_in_eV_per_atom": -0.566, "spread_of_the_formation_energy_over_BEEF-vdW's_ensemble_in_eV_per_atom": 0.06}, "notes_on_the_results": {"notes": ["The crystal was relaxed again in BEEF-vdW, and its volume stayed as it was.", "Formation energy: −0.566 eV per atom, with a spread of 0.060, from double hcp Nd (space group P6_3/mmc) and α-rhombohedral B (space group R-3m)."], "on_the_method": {"uncertainty_of_the_calculation": {"formation energy": "0.06 eV per atom"}}}, "run_times": {"this_calculation": ["VASP, BEEF-vdW single point, 2 runs (20 atoms): 23 s (24 k-points, light settings) and 63 s (216 k-points) on 32 vCPUs (AMD EPYC).", "The learned potential PET-OMat, finite-difference Hessian to precondition DFT's relaxation (20 atoms): 9 s on 4 vCPUs (Intel Xeon).", "VASP, BEEF-vdW relaxation (20 atoms, 80 k-points, 3 steps): 60 s on 32 vCPUs (Intel Xeon).", "VASP, BEEF-vdW single point with its error ensemble (20 atoms, 216 k-points): 61 s on 32 vCPUs (AMD EPYC).", "VASP, BEEF-vdW single point with its error ensemble, 2 runs: 36 s (12 atoms, 6×6×6 k-mesh) and 77 s (4 atoms, 980 k-points) on 16 vCPUs (AMD EPYC).", "Together these used 2.4 vCPU-hours."]}}